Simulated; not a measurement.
{"property": "core-level binding energies and their shifts (XPS)", "surface": "hydroxylated monoclinic HfO₂(001), with 7.6 bridging OH per nm²", "species": "What this step leaves on the surface.", "step": "First ligand exchange, on hydroxylated monoclinic HfO₂(001), with 7.6 bridging OH per nm²: HfCl₄ binds at O–H and loses Cl as HCl", "equation": "O–H* + HfCl₄ → O–HfCl₃* + HCl", "notation": "A star marks what is bound to the surface.", "molecules": ["HfCl₄, hafnium tetrachloride", "HCl, hydrogen chloride"], "structure_from": "r²SCAN+rVV10 in our DFT code relaxed it, after a search with a learned potential. In that functional the step's energy is -2.07 eV, where a negative one is downhill. That doesn't show that the step occurs, and the product may have lower forms.", "series": ["Core levels after a step on several surfaces: HfCl₄ binds at X–H and loses Cl as HCl, changing the surface", "Core levels after a step on hydroxylated monoclinic HfO₂(001), with 7.6 bridging OH per nm²: MCl₄ binds at O–H and loses Cl as HCl, changing the central atom M", "Core levels after a step on hydroxylated monoclinic HfO₂(001), with 7.6 bridging OH per nm²: HfL₄ binds at O–H and loses L as HL, changing the ligand L", "Core levels after a step on hydroxylated monoclinic HfO₂(001), with 7.6 bridging OH per nm²: HfCl₄ loses one Cl after another, the first as it arrives from the gas, changing the number of ligands already lost"], "slab": "The slab was cut from the bulk crystal, with 4 trilayers, of which the lowest is held. Water was split on it, at places that were sought with the learned potential PET-MAD and ranked in r²SCAN+rVV10. Its back has the same ending, which is held too. Here its cell has 72 O, 33 Hf, 15 H and 3 Cl in all, on 1.06 nm², which makes 0.95 of the added species per nm².", "definition": "A binding energy is the energy that takes one electron out of that atom's core shell, with the other electrons relaxed and the nuclei held, as in the main line of an X-ray photoelectron spectrum (XPS). It counts from the clean face's vacuum level, with the substrate's own lines held where they are on the clean face, as spectra are aligned in practice. A measured spectrum counts from the sample's Fermi level, and so lies several eV lower, so it's the distances between the lines here, the substrate's included, that compare with one. A shift is this line less the other, so that a positive one is a higher binding energy. Its initial-state part is the change in the depth of the shell's Kohn–Sham level without a hole, and its final-state part is the rest, which is negative where the hole is better screened. Satellites, multiplets and vibrations are left out.", "method": "Plane-wave PAW DFT in VASP 6.6.1, in r²SCAN, HSE06 and PBEsol, all on that one structure, with a cutoff of 450 eV, real-space projectors, Gaussian smearing of 0.05 eV, the Γ point, and the Coulomb kernel cut off across the vacuum. The PAW files are O, Hf_sv_GW, H and Cl_GW. Each energy is the difference of two self-consistent total energies, with and without the hole (ΔSCF). The hole is spherical and has no spin, and the rest of the core is frozen. The runs have no spin. The electron leaves the slab. Our own classical correction turns the thin slab, with a hole in every cell, into a thick solid with one hole. It treats the hole as a charge in a layered dielectric (after Komsa and Pasquarello, Phys. Rev. Lett. 110, 095505, 2013), whose permittivity is the slab's own answer to a field in r²SCAN. With a hole the bands' fillings are held, with few or no empty bands, so VASP's warnings of too few bands and of their order are expected. The energy is minimised until a step gains under 3 meV, or for at most 16 steps (twice, if those still gain over 30), in PBEsol from the ground state's orbitals, and then in each other functional from the last one's. That aims at the state which grows out of the ground state, though where the hole pulls an empty level down, electrons can drift into it. Charges are Bader's, from critic2, and count the hole's own. They're only a rough guide to a shift, since a hole makes its atom's basin swell, and the border between two atoms of one element moves easily. So a species' gain of Bader electrons overstates what the hole draws from the slab, most of all where its atom is bonded to the surface. A bond here is a distance within about 0.4 Å of the sum of two covalent radii.", "scale": "The calculation gives only differences, so each functional is made to match one measured line of each element, which no shift depends on: Hf 4f7/2 at 14.2 eV from the Fermi level in hafnium (as given by the X-Ray Data Booklet), with HSE06 made to match r²SCAN on HfCl4 gas instead; Cl 2p3/2 at 207.39 eV in HCl gas (as given by Beach, 1985); O 1s at 539.9 eV in H2O gas (as given by Ozaki et al., 2016). ", "known_errors": "Our lab check was on OH, water and small molecules on oxides, half of them on TiO₂. r²SCAN missed 14 measured shifts between two lines of one element in one sample by 0.30 eV on average, or 11% of their mean size (HSE06 by 0.31 eV and PBEsol by 0.29 eV), and by 1.1 at most, and had the right sign in 14 of the 14 of 0.2 eV or more. It missed 4 distances between lines of unlike elements by 0.34 eV on average, or 0.16% (HSE06 by 0.26 eV and PBEsol by 0.53 eV), and by 0.5 at most. That met our own marks. It had no case like this one, with such a species on this sort of substrate, so these values' errors may be larger. A transition metal's own line in a compound is less sure: r²SCAN missed 6 measured shifts of Ti, Cr, Fe and Co between gases by 0.45 eV on average, or 18% (HSE06 by 0.30 eV). The scale of Hf is set in a metallic crystal, and carries over to other materials less well. On such scales r²SCAN's binding energies of gases were off from measurements by -0.1 to +0.1 eV for Sn, -1.2 to -0.3 eV for Ti, -1.1 to -0.3 eV for Cr, +0.3 to +0.4 eV for Fe and +0.2 to +0.9 eV for Co (at most 0.3%), and no other element was tested. A distance between such a line and another element's has that error too, and shifts between like compounds should be surer. On the molecules by which we chose the PAW files, r²SCAN's shifts differed on average from those of all-electron PySCF, whose whole core relaxes, by 0.04 eV for Hf (2%; 3 molecules; 0.25 eV in the final-state part alone), 0.09 eV for Cl (3%; 7 molecules; 0.03 eV in the final-state part alone) and 0.03 eV for O (2%; 8 molecules; 0.05 eV in the final-state part alone). In tests on a few insulators and semiconductors, a line moved by 0.03 eV on average and 0.16 at most with the holes twice as far apart, at the same coverage (21 holes, in PBEsol); by 0.03 eV on average and 0.10 at most with a thicker slab (9 holes, in PBEsol); by 0.01 eV on average and 0.08 at most with a finer k-mesh (15 holes, in PBEsol); by 0.03 eV on average and 0.13 at most with a cutoff of 600 eV and exact projectors (9 holes, in r²SCAN). Between our thin slabs of one compound, the distance of the substrate's own lines from each other varies by up to about 0.4 eV (0.7 in SrTiO₃). No shift of a surface species from a free molecule was checked against measurements, and such a one also has the error of the face's vacuum level. The lines are for this coverage, and include the field of the species in the other cells. In three PBEsol tests outside metals, a quarter of the coverage moved a line by 0.14 to 0.37 eV, or 14 to 27% of the species' change to the vacuum level. A line also depends on its structure: bonds 0.02 Å shorter moved one molecule's Hf 4f by 0.22 eV.", "substrate": {"about": "Its own lines are of a hole on one atom near the clean slab's middle, which is only 5 Å under its outermost atoms, moved by their initial-state shifts to the mean of that element's atoms there.", "binding_energy_eV": {"Hf 4f7/2": {"r²SCAN": 21.39, "HSE06": 21.39, "PBEsol": 21.0}, "O 1s": {"r²SCAN": 535.3, "HSE06": 535.31, "PBEsol": 535.4}}, "standard_deviation_of_those_atoms'_levels_in_r²SCAN_eV": {"Hf": 0.03, "O": 0.16}, "electronic_permittivity_in_the_slab's_middle_in_r²SCAN": 4.3, "change_of_the_vacuum_level_from_the_clean_face's_in_r²SCAN_eV": 1.06}, "lines": [{"line": "Hf 4f7/2", "atom": "Hf1", "which_is": "Hf in Cl3Hf, bonded to 3 Cl, and to 3 O of the surface", "atoms_like_it_with_itself": 1, "bond_lengths_ang": {"Cl": [2.38, 2.41, 2.42], "surface O": [2.09, 2.11, 2.14]}, "height_over_the_clean_face's_outermost_heavy_atom_ang": 1.1, "binding_energy_eV": {"r²SCAN": 21.94, "HSE06": 21.95, "PBEsol": 21.5}, "shifts": [{"from": "the substrate's own line", "eV": {"r²SCAN": 0.55, "HSE06": 0.56, "PBEsol": 0.5}, "initial-state_part_in_r²SCAN_eV": 0.35, "final-state_part_in_r²SCAN_eV": 0.2}, {"from": "free HfCl4's Hf bonded to 4 Cl", "eV": {"r²SCAN": -2.33, "HSE06": -2.32, "PBEsol": -2.39}, "initial-state_part_in_r²SCAN_eV": -1.21, "final-state_part_in_r²SCAN_eV": -1.12}], "in_r²SCAN": {"bader_charge_without_and_with_the_hole_e": [2.52, 2.59], "species'_gain_of_bader_electrons_with_the_hole": 0.4, "correction_for_the_hole's_images_already_included_eV": 3.37}}, {"line": "Cl 2p3/2", "atom": "Cl2", "which_is": "Cl in Cl3Hf, bonded to Hf, and to Hf of the surface", "atoms_like_it_with_itself": 1, "bond_lengths_ang": {"Hf": [2.42], "surface Hf": [2.87]}, "hydrogen_bonds": ["accepted from O, 2.38 Å from the H"], "height_over_the_clean_face's_outermost_heavy_atom_ang": 1.4, "binding_energy_eV": {"r²SCAN": 204.18, "HSE06": 204.21, "PBEsol": 204.17}, "shifts": [{"from": "free HfCl4's Cl bonded to Hf", "eV": {"r²SCAN": -1.95, "HSE06": -1.94, "PBEsol": -1.97}, "initial-state_part_in_r²SCAN_eV": -0.74, "final-state_part_in_r²SCAN_eV": -1.21}], "in_r²SCAN": {"bader_charge_without_and_with_the_hole_e": [-0.66, 0.05], "species'_gain_of_bader_electrons_with_the_hole": 0.2, "correction_for_the_hole's_images_already_included_eV": 3.35}}, {"line": "Cl 2p3/2", "atom": "Cl3", "which_is": "Cl in Cl3Hf, bonded to Hf", "atoms_like_it_with_itself": 2, "bond_lengths_ang": {"Hf": [2.38]}, "height_over_the_clean_face's_outermost_heavy_atom_ang": 2.8, "binding_energy_eV": {"r²SCAN": 203.35, "HSE06": 203.37, "PBEsol": 203.36}, "shifts": [{"from": "free HfCl4's Cl bonded to Hf", "eV": {"r²SCAN": -2.78, "HSE06": -2.78, "PBEsol": -2.78}, "initial-state_part_in_r²SCAN_eV": -1.77, "final-state_part_in_r²SCAN_eV": -1.01}], "in_r²SCAN": {"bader_charge_without_and_with_the_hole_e": [-0.66, 0.08], "species'_gain_of_bader_electrons_with_the_hole": 0.2, "range_of_the_like_atoms'_initial-state_shifts_from_this_one_eV": [0.0, 0.09], "correction_for_the_hole's_images_already_included_eV": 3.58}}, {"line": "O 1s", "atom": "O4", "which_is": "surface O bonded to H and 2 Hf, and to Hf of the species", "atoms_like_it_with_itself": 1, "bond_lengths_ang": {"H": [0.97], "Hf": [2.21, 2.37], "species Hf": [2.14]}, "height_over_the_clean_face's_outermost_heavy_atom_ang": 0.1, "binding_energy_eV": {"r²SCAN": 537.49, "HSE06": 537.51, "PBEsol": 537.45}, "shifts": [{"from": "the substrate's own line", "eV": {"r²SCAN": 2.19, "HSE06": 2.2, "PBEsol": 2.05}, "initial-state_part_in_r²SCAN_eV": 1.2, "final-state_part_in_r²SCAN_eV": 0.99}], "in_r²SCAN": {"bader_charge_without_and_with_the_hole_e": [-1.34, null], "correction_for_the_hole's_images_already_included_eV": 3.19}}, {"line": "Hf 4f7/2", "atom": "Hf5", "which_is": "surface Hf bonded to 6 O, and to Cl of the species", "atoms_like_it_with_itself": 1, "bond_lengths_ang": {"O": [1.99, 2.07, 2.09, 2.12, 2.16, 2.29], "species Cl": [2.87]}, "height_over_the_clean_face's_outermost_heavy_atom_ang": -1.1, "binding_energy_eV": {"r²SCAN": 21.36, "HSE06": 21.36, "PBEsol": 20.97}, "shifts": [{"from": "the substrate's own line", "eV": {"r²SCAN": -0.03, "HSE06": -0.03, "PBEsol": -0.03}, "initial-state_part_in_r²SCAN_eV": -0.16, "final-state_part_in_r²SCAN_eV": 0.13}], "in_r²SCAN": {"bader_charge_without_and_with_the_hole_e": [2.62, 2.76], "correction_for_the_hole's_images_already_included_eV": 3.05}}, {"line": "O 1s", "atom": "O6", "which_is": "surface O bonded to 2 Hf, and to Hf of the species", "atoms_like_it_with_itself": 1, "bond_lengths_ang": {"Hf": [2.08, 2.16], "species Hf": [2.09]}, "height_over_the_clean_face's_outermost_heavy_atom_ang": -0.7, "binding_energy_eV": {"r²SCAN": 535.02, "HSE06": 535.03, "PBEsol": 535.12}, "shifts": [{"from": "the substrate's own line", "eV": {"r²SCAN": -0.28, "HSE06": -0.28, "PBEsol": -0.29}, "initial-state_part_in_r²SCAN_eV": -0.32, "final-state_part_in_r²SCAN_eV": 0.04}], "in_r²SCAN": {"bader_charge_without_and_with_the_hole_e": [-1.32, -0.8], "correction_for_the_hole's_images_already_included_eV": 3.14}}, {"line": "O 1s", "atom": "O7", "which_is": "surface O bonded to 2 Hf, and to Hf of the species", "atoms_like_it_with_itself": 1, "bond_lengths_ang": {"Hf": [2.03, 2.13], "species Hf": [2.11]}, "height_over_the_clean_face's_outermost_heavy_atom_ang": -0.2, "binding_energy_eV": {"r²SCAN": 535.48, "HSE06": 535.5, "PBEsol": 535.57}, "shifts": [{"from": "the substrate's own line", "eV": {"r²SCAN": 0.18, "HSE06": 0.19, "PBEsol": 0.16}, "initial-state_part_in_r²SCAN_eV": 0.05, "final-state_part_in_r²SCAN_eV": 0.13}], "in_r²SCAN": {"bader_charge_without_and_with_the_hole_e": [-1.29, -0.79], "correction_for_the_hole's_images_already_included_eV": 3.14}}], "agreement_of_the_functionals": {"shifts_whose_sign_they_agree_on": 7, "shifts_whose_sign_they_disagree_on": 0, "other_shifts_within_0.1_eV_of_zero_in_one_or_more": 1, "their_mean_span": "0.05 eV, or 4% of the shifts' mean size"}, "clean_face's_top_atoms'_binding_energies_in_r²SCAN_eV": ["O bonded to H and 2 Hf, 0.0 Å deep: 536.45", "Hf bonded to 6 O, 1.2 Å deep: 21.38", "Hf bonded to 7 O, 1.5 Å deep: 21.54", "O bonded to 2 Hf, 0.3 Å deep: 534.67", "O bonded to 3 Hf, 1.7 Å deep: 535.20", "O bonded to 4 Hf, 2.8 Å deep: 535.68", "O bonded to H and 2 Hf, 0.7 Å deep: 536.60"], "structure": {"about": "In Å, with z along the outward normal. The atoms with lines are numbered, and the rest of the species and the slab's nearest atoms follow.", "cell_ang": [[10.179, 0.0, 0.0], [0.0, 10.368, 0.0], [0.0, 0.0, 24.0]], "atoms": ["Hf1 0.00 0.00 0.00", "Cl2 -1.90 1.47 0.30", "Cl3 1.50 0.68 1.73", "O4 1.53 -1.14 -0.97", "Hf5 -2.74 0.36 -2.21", "O6 -0.90 -0.68 -1.76", "O7 0.94 1.35 -1.32", "Cl -0.90 -1.98 1.05", "H 2.02 -1.84 -0.52", "O -4.29 1.35 -1.46", "Hf 2.38 0.36 -2.34", "O -1.50 1.89 -2.86", "Hf 0.18 -2.28 -2.55", "O -3.32 -1.07 -3.62", "O -3.59 -1.23 -1.09", "Hf 0.23 2.92 -2.58", "O -3.78 1.44 -3.93", "H -3.09 3.34 -0.56", "H 1.85 3.46 -0.41", "O 1.28 1.43 -3.90", "O 1.04 -3.68 -1.38", "O 1.76 -1.10 -3.60", "O 1.49 3.94 -1.16", "H -3.13 -1.76 -0.43", "O 4.14 -0.64 -1.78", "H 4.78 0.03 -1.41", "O -0.55 -1.55 -4.48", "O -1.50 -3.34 -2.86", "O 3.54 1.92 -2.85", "O -3.58 3.92 -1.14", "Hf -4.84 2.90 -2.57", "Hf -4.80 -2.28 -2.53"]}, "run_times": ["the ground state of a slab in VASP, in PBEsol and then r²SCAN and then HSE06, with its answer to a field (123 atoms): 1,829 s on 16 vCPUs (Intel Xeon).", "a core hole of a slab in VASP, in PBEsol and then r²SCAN and then HSE06, 7 runs (123 atoms): 950 to 1,809 s each on 16 vCPUs (AMD EPYC, Intel Xeon)."]}